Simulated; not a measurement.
{"formula": "TiCuSn2", "space_group": "P4/nmm", "property": "optical response and colour of a metal", "method": {"name": "r²SCAN", "program": "dft", "known_error": "In our tests on 21 metals, its reflectance near 633 nm missed the measured one by 4 percentage points in the median, but by 19 to 28 in copper, TiN and AuAl₂, and in an earlier test by 38 in VN."}, "notes": ["The spectrum is that of independent particles, without local fields or spin–orbit coupling. The free electrons' damping isn't calculated, but taken as 0.1 eV. The transitions between bands are smeared by 0.1 eV, and their lifetimes, which would smooth peaks and dips, are left out.", "A reflectance is a flat surface's at normal incidence, and the colour is that of its mirror reflection in daylight. They and ε are means over polarisations. The film is free-standing and has that mean ε, and the sunlight is AM1.5G. The sphere is far smaller than the wavelength, and a value for a range is a mean over photon energy. The dip is the lowest clear local minimum from 390 to 750 nm, and its place is only rough.", "r²SCAN puts the filled d bands of Cu too high, so any transitions from them begin too low, in a true metal by some tenths of an eV.", "The lowest plasmon is taken as the first energy at which ε₁ rises through zero with an ε₂ under 2, or under 5 if that zero is sharp. The strongest peak of energy loss can lie far higher. Over 8 eV ε₁ often grazes zero, so the plasmon can be many eV wide, and another zero could have counted. Its energy hasn't been tested against measurement.", "The remaining notes are on the crystal's structure and ground state.", "r²SCAN puts grey tin, the reference for Sn, about 0.1 eV per atom too far below white tin, the metal (against the real difference in Mehl et al., arXiv:2010.07168). So a metal's formation energy can be about 0.1 eV too high for each Sn atom, as our fit to measured intermetallics also finds, with a wide scatter. That changes its energy above the hull only where elemental Sn is a competing phase."], "values": {"unscreened_plasma_energy_of_free_electrons_eV": 3.78, "least_unscreened_plasma_energy_over_polarisations_eV": 3.1, "polarisation_of_plasmon_and_onset": "across c", "lowest_plasmon_eV": 15.0, "interband_onset_eV": null, "reflectance_percent": {"450 nm": 55, "550 nm": 57, "633 nm": 58, "650 nm": 58}, "permittivity_at_633_nm": {"ε1": 3.3, "ε2": 29}, "dip_in_reflectance": {"wavelength_nm": 490, "reflectance_percent": 54}, "interband_ε2": {"0.5 eV": 45, "0.75 eV": 30, "1 eV": 23, "1.25 eV": 31, "1.5 eV": 31, "2 eV": 28, "3 eV": 21, "5 eV": 11}, "colour_CIELAB": {"L*": 80, "a*": 1, "b*": 2, "C*": 2}, "sunlight_absorbed_by_an_opaque_piece_percent": 42, "daylight_through_a_10_nm_film_percent": 17, "width_of_hyperbolic_range_eV": 0.0, "absorption_of_a_small_sphere_in_water_um2_per_um3": {"400 to 700 nm": 11, "700 to 1350 nm": 3.8}, "mean_interband_ε2_from_800_to_2500_nm": 30}, "structure": {"origin_choice": 2, "cell": {"a": 4.076, "c": 8.972}, "sites": [["Ti", "2c", 0.25, 0.25, 0.2522], ["Cu", "2a", 0.75, 0.25, 0], ["Sn", "2b", 0.75, 0.25, 0.5], ["Sn", "2c", 0.25, 0.25, 0.8194]], "relaxed_in": "r²SCAN", "starting_structure": "a calculated one from the Alexandria database"}, "ground_state": {"method": "r²SCAN", "program": "dft", "energy_above_hull_meV_per_atom": 73, "magnetic_order": "none"}, "notes_on_the_results": {"notes": ["The free electrons' plasma energy is 3.78 eV (4.1 across c and 3.1 along c). The plasmon is given for light polarised across c, where the crystal conducts best. That polarisation's ε₁ first rises through zero at 0.87 eV, but with an ε₂ of 25 that is too damped to count as a plasmon. The lowest zero that is sharp, or has little loss, is the plasmon at 15.00 eV.", "Up to 8 eV, the mean ε₂ of the transitions between bands has a local peak of 31 at 1.4 eV. For light polarised across c, the ε₂ of the transitions between bands is already over 1 at 0.3 eV, the lowest energy that is looked at, so no onset is given. A clear window, in which it stays under 1 just above the plasmon, is looked for only where the plasmon lies under 5 eV.", "At 633 nm, by axis, ε is 5.6 + 28i across c and −1.3 + 31i along c. Depending on the polarisation, it reflects 57% across c and 61% along c, a contrast of 5 points by the unrounded values.", "The absorption of a small sphere of it in water has no strong, clear peak between 0.5 and 5 eV, but rises to 44 μm² per μm³ by 5 eV. The sphere's plasmon needs ε₁ near −3.5 and a small ε₂.", "From 1.90 eV to 2.37 eV, ε₁ is negative for one polarisation and positive for another, and that is the widest of several such stretches. But to count as hyperbolic it has to be larger in size than ε₂ in both, and no such range is 0.05 eV wide. Within that stretch it comes nearest at 2.19 eV, where ε is 3.3 + 27i across c and −2.9 + 24i along c."]}, "run_times": {"this_property": ["r²SCAN single point with independent-particle optics (8 atoms, 384 k-points, 192-point k-mesh for the optics, 114 bands, k·p interpolation between the k-points): 64 s on 4 vCPUs (AMD EPYC)."]}}